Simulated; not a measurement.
{"formula": "GdRh", "space_group": "Pm-3m", "property": "sound speeds, the Debye temperature, and rough estimates of the thermal conductivity", "method": {"name": "Christoffel's equation for sound, starting from the crystal as relaxed in rev-vdW-DF2", "program": "VASP 6.6.1", "run_in": "rev-vdW-DF2", "by_quantity": ["Debye temperature, longitudinal speed of sound, transverse speed of sound: rev-vdW-DF2, from the elastic constants"], "in_general": "The elastic constants, from strained cells in the ground state's own method, give the speeds and the Debye temperature. Cahill's model gives the conductivity of a glass, and Slack's formula a rough one for the crystal, with no scattering calculated and the anharmonicity guessed from Poisson's ratio. In our test on 51 measured crystals, with r²SCAN's elastic constants, Slack's was typically off by a factor of 2.6, either way. The ground state's own program gives the stresses. Our own scripts fit the elastic constants to them, and apply the published formulas."}, "values": {"longitudinal_sound_speed_of_a_polycrystal_in_km/s": 3.72, "shear_sound_speed_of_a_polycrystal_in_km/s": 1.6, "Debye_mean_of_the_sound_speeds_in_km/s": 1.81, "highest_sound_speed_in_any_direction_in_km/s": 3.77, "lowest_sound_speed_in_any_direction_in_km/s": 1.48, "acoustic_impedance_of_a_polycrystal_in_MRayl": 39.6, "Debye_temperature_from_the_elastic_constants_in_K": 198, "least_lattice_thermal_conductivity_at_300_K_by_Cahill's_model_in_W/(m_K)": 0.5, "lattice_thermal_conductivity_at_300_K_by_Slack's_formula_in_W/(m_K)": null}, "structure": {"cell": {"a": 3.435}, "sites": [["Gd", "1a", 0, 0, 0], ["Rh", "1b", 0.5, 0.5, 0.5]], "relaxed_in": "rev-vdW-DF2", "starting_structure": "a measured one from the Crystallography Open Database"}, "notes_on_the_results": {"notes": ["Sound, from the elastic constants by VASP's rev-vdW-DF2: in a polycrystal 3.72 km/s lengthwise and 1.60 in shear, from a bulk modulus of 111 GPa, a shear modulus of 27.4 GPa and a density of 10.66 g/cm³. Its acoustic impedance is 39.6 MRayl.", "The three waves' speeds in km/s are 3.65, 1.69 and 1.69 along a. Over all directions they range from 1.48 to 3.77.", "Debye temperature: 198 K, from a mean speed of 1.81 km/s, which is over the single crystal's directions and weights the slowest waves most.", "Cahill's model gives 0.50 W/(m K) at 300 K for the conductivity that its lattice would have as a glass, which is roughly the least that it could have.", "In rev-vdW-DF2 it is a metal, whose electrons carry and scatter heat, so Slack's estimate is left out."]}, "run_times": {"this_calculation": ["The learned potential PET-OMat, finite-difference Hessian to precondition DFT's relaxation, 3 runs (2 atoms): 1 s each on 4 vCPUs (AMD EPYC), summing to 3 s.", "VASP, rev-vdW-DF2 relaxation in a fixed cell for the elastic constants, 3 runs (2 atoms, 24×24×24 k-mesh, spin-polarised, 1 step): 2.1 to 27 min each on 16 vCPUs, summing to 45 min.", "Together these used 12 vCPU-hours."]}}